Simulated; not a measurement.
{"formula": "Rh2MnSi", "space_group": "Fm-3m", "property": "orbital make-up of the electronic states", "method": {"name": "r²SCAN, with Löwdin's projections of the states", "program": "our DFT code", "known_error": "In our tests on 61 crystals, our DFT code and VASP agreed within 0.05 eV on a centre and 1 point on a share nine times in ten, but another choice of orbitals often changes a share by 10 to 60% of itself, and typically moves a centre by 0.1 eV, or by 0.3 for an early metal's d and 0.7 for a metal's p."}, "notes": ["Our DFT code projects the states on free atoms' orbitals, made orthogonal by Löwdin's method, and our own script averages over energy, so counts and shares are approximate.", "A shell's centre is the mean energy of the middle 80% of its filled states, over all its element's atoms, and its marks are the means around their 10% and 90% points. Its count includes its share of the bonds, so a formally empty shell has one too.", "Energies are from the Fermi level, and states are counted down to −12 eV, or −17 for Si 3p. A shell may have gaps between its marks, so its centre is a mean and needn't be a level. Weight in a distant band can pull a mark far out, and the centre too.", "Densities of states are of both spins, and are converged to about 5%, except beside narrow peaks and in dips. Those at the Fermi level are averaged over about 0.1 eV, so beside a steep edge they take in its tail.", "The rest of the states lies in shells that aren't named, such as most elements' outer s, or in no orbital, as between the atoms. Most metals' empty p shells aren't projected on, so their neighbours' counts and shares take in part of that weight.", "The remaining notes are on the crystal's structure and ground state.", "r²SCAN can give a metal moments that are too large, or that the real one lacks, and can choose the wrong order."], "structure": {"cell": {"a": 5.948}, "sites": [["Rh", "8c", 0.25, 0.25, 0.25], ["Mn", "4a", 0, 0, 0], ["Si", "4b", 0.5, 0.5, 0.5]], "relaxed_in": "r²SCAN", "starting_structure": "a calculated one from the Open Quantum Materials Database"}, "values": {"filled_shells": {"Rh 4d": {"electrons_per_atom": 8.4, "centre_eV": -3.59, "lower_mark_eV": -6.0, "upper_mark_eV": -1.6}, "Mn 3d": {"electrons_per_atom": 5.6, "centre_eV": -3.14, "lower_mark_eV": -5.5, "upper_mark_eV": -1.3}, "Si 3p": {"electrons_per_atom": 2.9, "centre_eV": -5.09, "lower_mark_eV": -7.0, "upper_mark_eV": -1.8}}, "states_at_the_fermi_level_per_eV_per_atom": 0.27, "mean_states_per_eV_per_atom_in_ranges_from_the_fermi_level": {"−1.5 to 0 eV": 0.46, "−0.3 to 0 eV": 0.28, "0 to 0.3 eV": 0.3, "0 to 1.5 eV": 0.54}, "shares_at_the_fermi_level_percent": {"Rh 4d": 54, "Si 3p": 22, "Mn 3d": 9, "the rest": 15}, "states_at_the_fermi_level_per_eV_per_atom_of_its_element": {"Rh 4d": 0.29, "Mn 3d": 0.095, "Si 3p": 0.24}}, "ground_state": {"method": "r²SCAN", "program": "our DFT code", "energy_above_hull_meV_per_atom": 0, "magnetic_order": "ferromagnetic"}, "notes_on_the_results": {"notes": ["Within 1.5 eV of the Fermi level the density of states, per eV and atom and averaged over about 0.1 eV, is highest (0.94) at −1.40 eV. Within 1.5 eV of the Fermi level it is lowest (0.14) at −0.45 eV."]}, "run_times": {"this_property": ["Our DFT code, r²SCAN single point with density of states (4 atoms, 10×10×10 k-mesh, 19×19×19 k-mesh for the density of states, spin-polarised): 26 s on 4 vCPUs (AMD EPYC)."]}}